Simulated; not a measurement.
{"formula": "Ti3Rh2Pt2", "space_group": "C2/m", "property": "plasma frequency and Fermi velocity", "method": {"name": "r²SCAN", "program": "The DFT code and BoltzTraP2 26.3.1", "known_error": "In our tests on 28 metals, its plasma frequencies missed the measured ones by 13% in the median and were mostly too high, most of all in the magnets Fe and FeSn, at 1.7 and 2.6 times the measured."}, "notes": ["BoltzTraP2 interpolated the bands from 3958 irreducible k-points. The sums over the Fermi surface are at 300 K, without spin–orbit coupling. The plasma frequency is Drude's, unscreened. All electrons are taken to have one mean free path λ, which isn't calculated. Correlations that make electrons heavier are left out."], "values": {"plasma_frequency_eV": 2.74, "rms_fermi_velocity_1e5_m_per_s": 2.37, "resistivity_times_mean_free_path_1e-16_ohm_m2": 17.8, "lowest_plasma_frequency_eV": 2.52, "highest_plasma_frequency_eV": 2.98, "resistivity_times_mean_free_path_along_best_axis_1e-16_ohm_m2": 15.9, "resistivity_times_mean_free_path_along_worst_axis_1e-16_ohm_m2": 20.6}, "structure": {"cell": {"a": 8.535, "b": 3.892, "c": 6.542, "beta": 104.2}, "sites": [["Ti", "2a", 0, 0, 0], ["Ti", "4i", 0.401, 0, 0.2917], ["Rh", "4i", 0.3038, 0, 0.8757], ["Pt", "4i", 0.1306, 0, 0.4132]], "relaxed_in": "r²SCAN", "starting_structure": "a calculated one from the Alexandria database"}, "ground_state": {"method": "r²SCAN", "program": "dft", "energy_above_hull_meV_per_atom": 34, "magnetic_order": "none"}, "notes_on_the_results": {"notes": ["The plasma frequency is 2.98 eV at 9° from [101], 2.70 at 7° from [10−1] and 2.52 along b, with a root mean square of 2.74. On their own k-mesh, these sums have 0.77 states per eV and atom at the Fermi level.", "The resistivity times λ is 15.9 × 10⁻¹⁶ Ω m² at 9° from [101], 17.6 at 6° from [10−1] and 20.6 along b, with a harmonic mean of 17.8."]}, "run_times": {"this_property": ["r²SCAN single point with band energies, 9 runs (7 atoms, 400 k-points): from 6 s (bands at 199 k-points) to 20 s (bands at 1,319 k-points) on 16 vCPUs (AMD EPYC), summing to 2.0 min.", "BoltzTraP2, band interpolation and Boltzmann transport, 3 runs (7 atoms, 6 bands): from 5 s (199 irreducible k-points) to 13 s (1,418 irreducible k-points) on 4 vCPUs (AMD EPYC), summing to 23 s.", "BoltzTraP2, band interpolation and Boltzmann transport (7 atoms, 6 bands, 3,958 irreducible k-points): 34 s on 32 vCPUs (Intel Xeon).", "Together these used 52 vCPU-minutes."]}}